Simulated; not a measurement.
{"formula": "Zr2Ni7", "space_group": "C2/m", "property": "optical response and colour of a metal", "method": {"name": "r²SCAN", "program": "dft", "known_error": "In our tests on 21 metals, its reflectance near 633 nm missed the measured one by 4 percentage points in the median, but by 19 to 28 in copper, TiN and AuAl₂, and in an earlier test by 38 in VN."}, "notes": ["The spectrum is that of independent particles, without local fields or spin–orbit coupling. The free electrons' damping isn't calculated, but taken as 0.1 eV. The transitions between bands are smeared by 0.1 eV, and their lifetimes, which would smooth peaks and dips, are left out.", "A reflectance is a flat surface's at normal incidence, and the colour is that of its mirror reflection in daylight. They and ε are means over polarisations. The film is free-standing and has that mean ε, and the sunlight is AM1.5G. The sphere is far smaller than the wavelength, and a value for a range is a mean over photon energy.", "The lowest plasmon is taken as the first energy at which ε₁ rises through zero with an ε₂ under 2, or under 5 if that zero is sharp. The strongest peak of energy loss can lie far higher. Over 8 eV ε₁ often grazes zero, so the plasmon can be many eV wide, and another zero could have counted. Its energy hasn't been tested against measurement."], "values": {"unscreened_plasma_energy_of_free_electrons_eV": 3.3, "least_unscreened_plasma_energy_over_polarisations_eV": 3.09, "polarisation_of_plasmon_and_onset": "in the direction in which the crystal conducts best", "lowest_plasmon_eV": 14.43, "interband_onset_eV": null, "reflectance_percent": {"450 nm": 55, "550 nm": 58, "633 nm": 63, "650 nm": 63}, "permittivity_at_633_nm": {"ε1": -7.0, "ε2": 25}, "interband_ε2": {"0.5 eV": 92, "0.75 eV": 66, "1 eV": 49, "1.25 eV": 41, "1.5 eV": 34, "2 eV": 24, "3 eV": 18, "5 eV": 9.4}, "plasmonic_quality_−ε1/ε2_at_633_nm": 0.28, "colour_CIELAB": {"L*": 81, "a*": 2, "b*": 3, "C*": 4}, "sunlight_absorbed_by_an_opaque_piece_percent": 36, "daylight_through_a_10_nm_film_percent": 20, "width_of_hyperbolic_range_eV": 0.0, "absorption_of_a_small_sphere_in_water_um2_per_um3": {"400 to 700 nm": 13, "700 to 1350 nm": 3.7}, "mean_interband_ε2_from_800_to_2500_nm": 53}, "structure": {"cell": {"a": 4.648, "b": 8.157, "c": 6.24, "beta": 106.02}, "sites": [["Zr", "4i", 0.1083, 0, 0.2723], ["Ni", "2b", 0, 0.5, 0], ["Ni", "4e", 0.25, 0.25, 0], ["Ni", "8j", 0.1268, 0.3337, 0.3434]], "relaxed_in": "r²SCAN", "starting_structure": "a calculated one from the Materials Project"}, "ground_state": {"method": "r²SCAN", "program": "dft", "energy_above_hull_meV_per_atom": 0, "magnetic_order": "none"}, "notes_on_the_results": {"notes": ["The free electrons' plasma energy is 3.30 eV (3.6 at 3° from c, 3.2 nearly perpendicular to the bc plane and 3.1 along b). The plasmon is given for light polarised in the direction in which the crystal conducts best. That polarisation's ε₁ first rises through zero at 8.90 eV, but with an ε₂ of 2.3 that is too damped to count as a plasmon. With such a loss a zero counts only if its width is under a fifth of its energy, and this one's width is more than that energy. The lowest zero that is sharp, or has little loss, is the plasmon at 14.43 eV.", "For light polarised in the direction in which the crystal conducts best, the ε₂ of the transitions between bands is already over 1 at 0.3 eV, the lowest energy that is looked at, so no onset is given. A clear window, in which it stays under 1 just above the plasmon, is looked for only where the plasmon lies under 5 eV.", "The absorption of a small sphere of it in water has no strong, clear peak between 0.5 and 5 eV, but rises to 58 μm² per μm³ by 5 eV. The sphere's plasmon needs ε₁ near −3.5 and a small ε₂.", "From 0.60 eV to 1.25 eV, ε₁ is negative for one polarisation and positive for another. But to count as hyperbolic it has to be larger in size than ε₂ in both, and no such range is 0.05 eV wide. Within that stretch it comes nearest at 0.80 eV, where ε is −47 + 80i perpendicular to the ab plane and 12 + 55i along b.", "The remaining notes are on the crystal's structure and ground state.", "The crystal's relaxation began in space group C2/m with 18 atoms in the primitive cell, and ended within 0.03 Å of a smaller cell in that group."]}, "run_times": {"this_property": ["r²SCAN single point with independent-particle optics (9 atoms, 640 k-points, 82 empty bands): 55 min on 16 vCPUs (AMD EPYC)."]}}